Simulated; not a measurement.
{"step": "BHOCH(CH2N(CH3)2)(CH3)* → dmap* + BH*", "abbreviations": {"dmap": "1-dimethylamino-2-propoxide, C5H12NO"}, "face": "Ni(111)", "about": "Part of a network of reactions for the thermal atomic layer deposition of Ni on itself. The slab was cut from the crystal at rev-vdW-DF2's lattice (a = 3.497 Å), and is 6.1 Å thick, with its lowest 50% of atoms held. It's a magnet in rev-vdW-DF2, with up to 0.7 μB on an atom, and the learned potentials that proposed its structures take no spin. In rev-vdW-DF2's tests of this slab with Cl, CO and an adatom, a finer k-mesh than the energies' moved an energy of adsorption by up to 0.01 eV (0.8%), a wider cell (where the site was the same) by 0.007 eV (0.4%), and more held layers by 0.01 eV (0.6%), where the percentages are of those energies' mean size. r²SCAN+rVV10 makes the clean slab a stronger magnet than rev-vdW-DF2 does (0.81 μB an atom against 0.65), and can stand apart on it: counted from CH₄ and H₂, it puts a C atom 0.48 eV higher, against at most 0.13 on the pure metals without spin.", "method": "Plane-wave PAW DFT in our DFT code. rev-vdW-DF2 made the structures and vibrations, from starts that learned potentials proposed, and r²SCAN+rVV10, optB88-vdW and RPBE are single points on those structures. optB88-vdW is close kin to rev-vdW-DF2, so their agreement shows little, and RPBE has no dispersion, so it binds large fragments too weakly. A star marks what is adsorbed. Each fragment is alone in its cell on a clean face, where a film that grows is crowded and rough. Energies are electronic, with no zero-point energy unless they say so. The slab is Ni64, with its lowest 32 atoms held, in a cell of 0.85 nm² by 25 Å, with a dipole correction. Its k-mesh is 2×2 shifted for structures and 3×3 shifted for energies, which are extrapolated from a Gaussian smearing of 0.2 eV. Each energy had a search for lower electronic states. rev-vdW-DF2's also tested for a magnet, and the other methods have spin only where it found one. Wavenumbers are with the slab held still, so by the reduced mass the stretch of a bond to one of its atoms is too low, by up to about half where that atom is much the lighter. Reactants and products are each at their lowest found, and apart, from runs that aren't among those timed here. Atoms count as bonded within 1.22 times the sum of their covalent radii plus 0.1 Å, and hollows of different stacking aren't told apart.", "search": "The learned potential PET-MAD began 18 scans and 40 guesses with the bonds half made, and refined the lowest, which it also tried at 24 other places. Another learned potential climbed from 32 copies of the lowest tops. DFT tried 4 of the lowest paths, and a lower one may exist. Moves between sites and conformers are taken to be faster than the step. One calculator jumped between all these structures, which is the likely cause of any warning on its trajectory's energy.", "known_errors": ["Against 15 barriers of small molecules on Ru, Rh, Ir and NiAl, derived from measurements (three are those of functionals that match molecular beams, one of them RPBE), the mean absolute error was 0.41 eV (46% of the mean size) in rev-vdW-DF2, 0.50 (55%) in r²SCAN+rVV10, 0.35 (39%) in optB88-vdW and 0.16 (18%) in RPBE. On average rev-vdW-DF2 put the 7 from the gas 0.56 eV (77%) too low, the 5 splittings on the surface 0.29 eV (31%) too low and the 3 recombinations 0.28 eV (22%) too high. In rev-vdW-DF2, 29 differences between them of over 0.2 eV (0.87 on average) were 58% off, and 86% had the right sign. So rev-vdW-DF2 missed our pass mark (0.2 eV and 25%, with differences under 50% off and 85% right in sign). RPBE met it. Trends between faces are barely tested. No measured case had a halogen, a precursor or a large ligand, or was on Mo or a silicide.", "A random 162 steps were searched again on PET-MAD alone, about three times as hard and from another seed. In rev-vdW-DF2 its top was over 0.1 eV lower (about 14% of a typical barrier) in 24, and that much higher in 11. Only 10 of the lower ones were converged saddles that lead to the products, and those were at most 0.5 eV lower.", "As a test of the program alone, VASP made r²SCAN+rVV10 single points on the same structures for 1099 steps of smaller fragments without spin. Its barriers differed from our DFT code's by a mean 0.004 eV (0.6% of their mean size), and by at most 0.03."], "outcome": "The top is a saddle that was converged on DFT's forces, with a negative curvature along its mode. DFT relaxations from its two sides gave the structures before and after it. Those could stop at 0.05 eV/Å, so either may be a shelf and no true minimum.", "top_above_the_reactants_eV": {"rev-vdW-DF2": 1.36, "r²SCAN+rVV10": 1.17, "optB88-vdW": 1.31, "RPBE": 1.57, "range": "0.40 eV, 30% of their mean size (0.19 eV without RPBE)"}, "reaction_energy_eV": {"rev-vdW-DF2": 0.6, "r²SCAN+rVV10": 0.34, "optB88-vdW": 0.55, "RPBE": 0.76, "range": "0.42 eV, 75% of their mean size (0.26 eV without RPBE)", "signs": "agree"}, "rates": {"about": "By transition-state theory, at kT/h over the highest in free energy of the top and the two sides, with no tunnelling, diffusion or count of equivalent paths. Where two fragments meet, a constant is per site, and is to be multiplied by both coverages. The adsorbate's atoms vibrate harmonically on a rigid slab, with imaginary modes and those under 50 cm⁻¹ raised to that, which understates the entropy of what is loosely bound.", "°C": [200, 300, 400], "forward": {"rev-vdW-DF2_zero_point_change_to_the_top_eV": -0.02, "rev-vdW-DF2_prefactor_over_the_top_at_300_°C_per_s": "5.1e+12", "log10_rate_constant_per_s": {"rev-vdW-DF2": [-1.6, 0.9, 2.7], "r²SCAN+rVV10": [0.5, 2.6, 4.2], "optB88-vdW": [-1.1, 1.4, 3.1], "RPBE": [-3.9, -0.9, 1.1], "range": [4.4, 3.5, 3.1], "range_without_RPBE": [2.1, 1.7, 1.5]}}, "backward": {"rev-vdW-DF2_zero_point_change_to_the_top_eV": -0.02, "rev-vdW-DF2_prefactor_over_the_top_at_300_°C_per_s": "5.5e+12", "log10_rate_constant_per_s": {"rev-vdW-DF2": [4.8, 6.2, 7.2], "r²SCAN+rVV10": [4.1, 5.6, 6.7], "optB88-vdW": [4.8, 6.2, 7.2], "RPBE": [4.2, 5.7, 6.8], "range": [0.7, 0.6, 0.5], "range_without_RPBE": [0.7, 0.6, 0.5]}}}, "in_rev-vdW-DF2": {"apart": {"BHOCH(CH2N(CH3)2)(CH3)*": "B to 3 Ni; H to 1 Ni; N to 1 Ni", "BH*": "B to 3 Ni", "dmap*": "O to 3 Ni; N to 1 Ni"}, "along_the_path": {"before": {"eV_against_the_top_on_the_structures_mesh": -0.64, "parting_B1–O3_Å": 1.41, "bonded": "B to 3 Ni; O to 1 Ni; N to 1 Ni"}, "top": {"eV_against_the_top_on_the_structures_mesh": 0.0, "parting_B1–O3_Å": 2.01, "bonded": "B to 3 Ni; O to 2 Ni; N to 1 Ni"}, "after": {"eV_against_the_top_on_the_structures_mesh": -0.65, "parting_B1–O3_Å": 2.93, "bonded": "B to 3 Ni; O to 3 Ni; N to 1 Ni"}}, "at_the_top": {"bonds_to_the_slab_Å": {"B1–Ni(s)": [1.92, 2.02, 2.07], "O3–Ni(s)": [2.0, 2.03], "N13–Ni(s)": [2.15]}, "own_bonds_Å": {"B1–H2": 1.21, "O3–C4": 1.44, "C4–C6": 1.52, "C4–C10": 1.53, "C10–N13": 1.49, "N13–C14": 1.48, "N13–C18": 1.49}, "bader_charge_e": -0.31, "bader_charges_e": {"B1": 0.74, "O3": -1.05, "C4": 0.49, "C6": 0.01, "C10": 0.27, "N13": -0.91, "C14": 0.28, "C18": 0.27}, "work_function_eV": {"clean": 5.33, "with_it": 3.74}, "d_band_centre_of_the_bonded_atoms_when_clean_eV": -1.46, "moment_of_the_cell_μB": {"clean": 41.45, "with_it": 40.36}, "largest_move_of_a_slab_atom_Å": 0.24, "wavenumbers_cm-1": "325i 73 81 96 145 167 195 212 218 225 261 301 325 329 341 369 450 478 491 530 554 570 805 818 828 892 909 977 1000 1030 1063 1076 1110 1147 1157 1212 1263 1286 1314 1347 1359 1378 1392 1410 1418 1423 1425 1435 1436 1446 2509 2851 2871 2877 2884 2903 2920 2966 2982 2992 3003 3018 3032", "structure_Å": "B1 0.00 0.00 1.41; H2 -0.10 0.24 2.59; O3 1.03 -1.72 1.59; C4 1.10 -2.33 2.88; H5 1.54 -1.58 3.56; C6 -0.30 -2.69 3.37; H7 -0.94 -1.79 3.39; H8 -0.76 -3.43 2.69; H9 -0.26 -3.11 4.39; C10 1.95 -3.60 2.89; H11 1.99 -3.93 3.95; H12 1.44 -4.40 2.32; N13 3.35 -3.53 2.39; C14 4.06 -2.36 2.96; H15 3.99 -2.38 4.07; H16 3.62 -1.42 2.58; H17 5.11 -2.39 2.66; C18 4.04 -4.75 2.88; H19 3.51 -5.64 2.51; H20 5.07 -4.77 2.50; H21 4.05 -4.76 3.99; Ni(s) -1.43 0.68 0.08; Ni(s) -0.29 -1.48 0.07; Ni(s) 1.03 0.75 -0.02; Ni(s) 2.29 -1.41 0.06; Ni(s) 3.48 -3.58 0.24"}}, "run_times": ["a search for a fragment's poses with the learned potential PET-MAD (85 atoms): 805 s on 16 vCPUs (AMD EPYC).", "a search for a step's saddles with the learned potential PET-MAD (85 atoms): 2,308 s on 16 vCPUs (Intel Xeon).", "rev-vdW-DF2 search for a saddle and its ends in our DFT code, with the learned potential PET-MAD choosing the steps, 2 runs (85 atoms): 1,119 to 1,468 s each on 16 vCPUs (AMD EPYC, Intel Xeon).", "rev-vdW-DF2 relaxation of a slab in our DFT code (64 atoms): 78 s on 16 vCPUs (AMD EPYC).", "rev-vdW-DF2 single point on a slab in our DFT code, with a search for lower electronic states, 3 runs (64 to 85 atoms): 123 to 237 s each on 16 vCPUs (AMD EPYC).", "r²SCAN+rVV10 single point on a slab in our DFT code, with a search for lower electronic states, 2 runs (64 to 85 atoms): 612 to 859 s each on 16 vCPUs (AMD EPYC).", "optB88-vdW single point on a slab in our DFT code, with a search for lower electronic states, 2 runs (64 to 85 atoms): 463 to 647 s each on 16 vCPUs (Intel Xeon).", "RPBE single point on a slab in our DFT code, with a search for lower electronic states, 2 runs (64 to 85 atoms): 171 to 187 s each on 16 vCPUs (AMD EPYC, Intel Xeon).", "searches for saddles and their ends with a learned potential, and not DFT (85 atoms): 9 s on one shared H100.", "rev-vdW-DF2 force constants of an adsorbate by finite differences in our DFT code, 4 runs (85 atoms): 902 to 1,892 s each on 16 vCPUs (AMD EPYC, Intel Xeon)."]}